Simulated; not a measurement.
{"formula": "Y6RhTe2", "space_group": "P-62m", "property": "electric field gradients and quadrupole couplings", "method": {"name": "r²SCAN+rVV10", "program": "dft", "known_error": "In our tests on 74 crystals, none a known magnet or with a U, 83 quadrupole couplings lay typically 10% from the measured ones, but small ones can be far off, and in four salts with nearly degenerate d orbitals Fe's Mössbauer splittings were mostly 1.6 to 3 times too large."}, "notes": ["The gradients are for atoms at rest. Vzz is the tensor's principal value of largest size. A site's number counts its element's sites in the structure's order.", "Spin–orbit coupling is left out, which can move the gradients at and beside Te. In our tests it moved some heavy elements' by next to nothing, and Bi's in Bi₂Se₃ by over half.", "The gradients are those of the magnetic state, whose order, uneven filling of the orbitals or slight distortion can give a site a gradient or an asymmetry that the structure's symmetry forbids. Where it makes a site's atoms differ, the largest is given."], "caution": "Some of these results are doubtful; see the notes after them.", "values": {"sites": {"Y1": {"Vzz_1e21_V_per_m2": -3.75, "asymmetry": 0.91}, "Y2": {"Vzz_1e21_V_per_m2": -6.06, "asymmetry": 0.36}, "Rh": {"Vzz_1e21_V_per_m2": 11.6, "asymmetry": 0.0, "Vzz_axis": "along c"}, "Te": {"Vzz_1e21_V_per_m2": -8.65, "asymmetry": 0.0}}}, "structure": {"cell": {"a": 8.331, "c": 3.993}, "sites": [["Y", "3f", 0.399, 0, 0], ["Y", "3g", 0.759, 0, 0.5], ["Rh", "1a", 0, 0, 0], ["Te", "2d", "1/3", "2/3", 0.5]], "relaxed_in": "r²SCAN+rVV10", "starting_structure": "a calculated one from the Alexandria database"}, "ground_state": {"method": "r²SCAN+rVV10", "program": "dft", "energy_above_hull_meV_per_atom": 16, "magnetic_order": "ferromagnetic", "kind_of_order_is_decided_in_this_method": false}, "notes_on_the_results": {"notes": ["By Löwdin's projections, Rh's d orbitals hold 8.41 electrons, and dxy + dx²−y² − (dxz + dyz)/2 − dz² is +0.04, with z along the axis of Vzz. These counts move charge from anions to cations, so they compare only between sites with like neighbours, and to about 0.03 electron. A positive imbalance makes Vzz more positive, but uneven p orbitals, which aren't counted, often outweigh it.", "At Y1, Y2 and Te, a coarser mesh of k-points may change the gradient by up to a quarter, or by 0.04 × 10²¹ V/m² where it is small.", "Where the asymmetry is near 1, Vzz's sign and axis say little.", "The remaining notes are on the crystal's structure and ground state.", "Another structure of this formula, one from the Materials Project in space group Pnma, lies 12 meV per atom below the crystal.", "The magnetic order is undecided, since the lowest states are too close to rank with confidence. DFT often gives a metal weak moments that the real one lacks, so this one's may not be real."]}, "run_times": {"this_property": ["r²SCAN+rVV10 single point with electric field gradients, 2 runs (9 atoms, spin-polarised): 71 s (1,024 k-points) and 1.7 min (2,100 k-points) on 16 vCPUs (Intel Xeon).", "r²SCAN+rVV10 single point (9 atoms, 468 k-points, spin-polarised): 45 s on 16 vCPUs (AMD EPYC).", "Together these used 59 vCPU-minutes."]}}